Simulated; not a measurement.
{"formula": "Mn2CrGe", "space_group": "F-43m", "property": "plasma frequency and Fermi velocity", "method": {"name": "r²SCAN", "program": "The DFT code and BoltzTraP2 26.3.1", "known_error": "In our tests on 28 metals, its plasma frequencies missed the measured ones by 13% in the median and were mostly too high, most of all in the magnets Fe and FeSn, at 1.7 and 2.6 times the measured."}, "notes": ["BoltzTraP2 interpolated the bands from 286 irreducible k-points. The sums over the Fermi surface are at 300 K, without spin–orbit coupling. The plasma frequency is Drude's, unscreened. All electrons are taken to have one mean free path λ, which isn't calculated. Correlations that make electrons heavier are left out.", "These are the figures of the magnetic order that is given, and can change much with that order.", "The remaining notes are on the crystal's structure and ground state.", "r²SCAN puts the magnetic metals Cr, Fe and Co too low in energy beside many of their compounds, so one that has been made can seem unstable, most of all where that element is among its competing phases.", "r²SCAN can give a metal moments that are too large, or that the real one lacks, and can choose the wrong order.", "r²SCAN's large moments on Mn made several metals' volumes over 5% too large in our tests."], "structure": {"cell": {"a": 6.16}, "sites": [["Mn", "4a", 0, 0, 0], ["Mn", "4c", 0.25, 0.25, 0.25], ["Cr", "4b", 0.5, 0.5, 0.5], ["Ge", "4d", 0.75, 0.75, 0.75]], "relaxed_in": "r²SCAN", "starting_structure": "a calculated one from the Alexandria database"}, "values": {"plasma_frequency_eV": 3.86, "rms_fermi_velocity_1e5_m_per_s": 4.28, "resistivity_times_mean_free_path_1e-16_ohm_m2": 14.9, "spin_polarisation_of_current_percent": -38}, "ground_state": {"method": "r²SCAN", "program": "dft", "energy_above_hull_meV_per_atom": 85, "magnetic_order": "ferrimagnetic"}, "notes_on_the_results": {"notes": ["The mean plasma frequency is 2.15 eV for the majority spin and 3.20 eV for the minority spin, which add in squares. In these sums the two spins have 0.22 and 0.23 states per eV and atom, with root-mean-square velocities of 3.42 and 4.95 × 10⁵ m/s. With one relaxation time, the current's spin polarisation is 38%, in favour of the minority spin.", "The remaining notes are on the crystal's structure and ground state.", "Another structure of this formula, one built by analogy with a form of Mn₂VGe, in space group Fm-3m, lies 17 meV per atom below the crystal."]}, "run_times": {"this_property": ["r²SCAN single point with band energies, 5 runs (4 atoms, 15×15×15 k-mesh, spin-polarised): from 17 s (bands at 56 k-points) to 38 s (bands at 320 k-points) on 4 vCPUs (AMD EPYC), summing to 2.4 min.", "BoltzTraP2, band interpolation and Boltzmann transport, 3 runs (4 atoms, 6 bands): from 6 s (56 irreducible k-points) to 9 s (286 irreducible k-points) on 4 vCPUs (AMD EPYC), summing to 22 s.", "Together these used 11 vCPU-minutes."]}}